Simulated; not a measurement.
{"formula": "UOF4", "space_group": "R3m", "property": "large polarons", "method": {"name": "r²SCAN, by Fröhlich's model and Feynman's solution of it, from the band masses, the Born charges and the vibrations at Γ", "program": "dft", "known_error": "In our tests on six simple semiconductors and halides, the electrons' coupling lay within 20% of the value that follows from measurements in five (listed by Devreese, arXiv:cond-mat/0004497) and was half of it in CuCl (whose measured phonon we took from memory), and holes, edges of d or f bands and compounds of Pb, Bi or Po weren't tested."}, "notes": ["Spin–orbit coupling is left out. Where an edge is made of the levels of U, other than s levels, it can change that carrier's mass severalfold, and the other values change with the mass.", "Masses are in electron masses, at the polar phonons' energy from each band edge, and α is the Fröhlich coupling. The model leaves out short-range forces, which can trap a carrier whatever its α.", "Here k is in the reciprocal vectors of the cell that is given.", "The remaining notes are on the crystal's structure and ground state.", "Where empty 5f levels set the gap, that in r²SCAN can be far narrower than a hybrid functional's, and we haven't tested it against measurement.", "With spin–orbit coupling a gap in r²SCAN is usually too narrow, so it needn't be nearer the real one than the gap without."], "caution": "Some of these results are doubtful; see the notes after them.", "structure": {"cell": {"a": 13.348, "c": 5.68}, "sites": [["U", "9b", 0.1379, 0.8621, 0], ["O", "9b", 0.196, 0.804, 0.2012], ["F", "9b", 0.0748, 0.9252, 0.7718], ["F", "9b", 0.0774, 0.9226, 0.261], ["F", "18c", 0.0912, 0.3801, 0.7485]], "relaxed_in": "r²SCAN", "starting_structure": "a measured one from the Crystallography Open Database"}, "values": {"electron_frohlich_coupling": null, "electron_polaron_binding_meV": null, "electron_polaron_mass_m_e": null, "hole_frohlich_coupling": null, "hole_polaron_binding_meV": null, "hole_polaron_mass_m_e": null, "mean_longitudinal_polar_phonon_meV": null}, "ground_state": {"method": "r²SCAN", "program": "dft", "energy_above_hull_meV_per_atom": 27, "magnetic_order": "none"}, "notes_on_the_results": {"notes": ["A polar vibration is so soft that the coupling depends on small errors in the forces. The lowest polar one lies at 10 cm⁻¹, and its kinetic energy is 68% F and 25% U. Adding (2.5 meV)² to the square of each vibration's energy changes the coupling by more than our limit of 8%.", "ε∞ is 2.57 and ε₀ is too large to be sure of, and 1/ε∞ − 1/ε₀, as a mean over directions, is 0.304. The longitudinal polar modes that screen most lie between 2 and 72 meV. One mean stands for them only roughly. Of all this, only ε∞ counts as a value.", "Electrons, at a point near k = (0.73, 0.07, 0.17): the conductivity mass is 37, and α uses ⟨√m⟩² = 43, over 2 bands. Summed over the polar modes, α is 51.47, and with a mean phonon of 29 meV the length √(ħ/2mω) is 1.8 Å. The polaron is bound by 8100 meV, and its mass is 6200000. The bands' mixing, which is left out, would make the polaron heavier. By direction and band, the masses run from about 27 to 100 or more, so one mass stands for them only roughly. The polaron's binding and mass are unsure, since so strongly coupled a carrier may well trap itself and hop, which a large polaron's model doesn't describe. None of these numbers for the electrons counts as a value, since they rest on that soft vibration.", "Holes, at a point near k = (0.8, 0.2, 0.38): the conductivity mass is 16, and α uses ⟨√m⟩² = 18, over 2 bands. Summed over the polar modes, α is 33.82, and with a mean phonon of 28 meV the length √(ħ/2mω) is 2.7 Å. The polaron is bound by 3530 meV, and its mass is 520000. The bands' mixing, which is left out, would make the polaron heavier. By direction and band, the masses run from about 8.1 to 37 or more, so one mass stands for them only roughly. The polaron's binding and mass are unsure, since so strongly coupled a carrier may well trap itself and hop, which a large polaron's model doesn't describe. None of these numbers for the holes counts as a value, since they rest on that soft vibration.", "The lowest vibration at Γ, at 10 cm⁻¹, is too near zero to tell whether the crystal would distort.", "The stiffness against its softest strain is too small, or too uncertain, to tell whether the structure is mechanically stable."]}, "run_times": {"this_property": ["r²SCAN DFPT Γ-point phonons, permittivity and Born charges with their ground state (18 atoms, 80 k-points, 96-point k-mesh for the field's response in a reduced basis): 14 min on 16 vCPUs (AMD EPYC).", "r²SCAN single point with band energies, 2 runs (18 atoms, 36 k-points): 25 s (bands at 203 k-points) and 40 s (bands at 393 k-points) on 16 vCPUs (AMD EPYC).", "r²SCAN single point with band energies (18 atoms, 36 k-points, bands at 1 k-point): 17 s on 4 vCPUs (AMD EPYC).", "Together these used 4.1 vCPU-hours."]}}